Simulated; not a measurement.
{"material": "amorphous Sn₇₀Ga₂₅Ge₅ oxide", "family": "amorphous oxide semiconductors", "design": {"base": "Sn", "second": "Ga", "second_percent": 25, "third": "Ge", "third_percent": 5, "fourth": null, "fourth_percent": 0}, "nominal_atomic_percent": {"Ga": 8.7, "Ge": 1.74, "O": 65.22, "Sn": 24.35}, "method": "One cell of this glass, which learned potentials quenched from the melt and DFT then relaxed. One cell's values scatter about the glass's. Springs kept the hot anions from pairing. So fast a quench leaves more disorder than a real glass has, and the composition may really crystallise or unmix. VASP then calculated the cells in r²SCAN+rVV10 at one k-point, without spin. A cell counts as relaxed if no force is over 0.15 eV/Å. A learned potential proposes how the ions follow a strain or a field, and directions in which it slides are pinned. That can leave one cell's modulus a fifth too high. The moduli are Voigt's averages, an upper bound. Neighbours are counted within 1.32 times the cation's usual distance to its three nearest anions, and their means are over the cations. The mean bond length averages each kind of bond's median. The formation energy is from the elements' crystals and molecules, whose runs had their own cutoff and k-meshes, with no correction. The electrons' responses are plain r²SCAN's. ε∞ is from our DFT code, by perturbation theory on a 3×3×3 mesh, with the cells as VASP had relaxed them. The ions' part of κ is VASP's, with Born charges from a finite field at one k-point. The spectrum is VASP's, of independent electrons on a 3×3×3 mesh, with the empty bands raised by HSE06's shift. Tauc's line is fitted where α is 30,000 to 200,000 per cm, and no gap is given where it ends well below the cells' lowest transitions. The index is at 633 nm, from our DFT code's ε∞, with that spectrum's dispersion.", "check_against_measurements": {"summary": "Against measurements on dense films and bulk glasses of oxides and oxynitrides, this method's mean error, and its root-mean-square error in a change, were: density 1% low and 5% (45 cases); Young's modulus 18% low and 21% (29 cases); index 1% high and 3% (34 cases); dielectric constant κ 3% low and 37% (76 cases); Tauc gap 13% low and 23% (31 cases, and 1 with no value). Over amorphous materials of all sorts, they were 1% high and 2% for 50 bond lengths, and 1% high and 13% for 53 coordination numbers. No formation energy or thermal conductivity was compared. Those cases had ε∞ from VASP's finite field at one k-point, so the index and κ with our DFT code's ε∞ haven't been compared with measurements.", "properties": {"density": {"bar": "met", "least_change_taken_as_resolved": "12%"}, "Young's modulus": {"bar": "missed, with an error in a change of 21% (23% among films), against a bar of 11% and 64% for predicting no change", "least_change_taken_as_resolved": "26%"}, "refractive index": {"bar": "missed, with an error in a change of 4.1% among films, against a bar of 3.5% and 19% for predicting no change", "least_change_taken_as_resolved": "7%"}, "dielectric constant κ": {"bar": "missed, with an error in a change of 37% (45% among films), against a bar of 15% and 90% for predicting no change", "least_change_taken_as_resolved": "57%"}, "mean bond length": {"bar": "missed, with an error in a change of 2.7% among films, against a bar of 2% and 22% for predicting no change", "least_change_taken_as_resolved": "4%"}, "mean coordination number": {"bar": "missed, with an error in a change of 13% (15% among films), against a bar of 10% and 69% for predicting no change", "least_change_taken_as_resolved": "17%"}}}, "atoms_in_the_cell": {"Ga": 10, "Ge": 1, "O": 67, "Sn": 25}, "density_g_per_cm3": 6.244, "youngs_modulus_gpa": 145.744, "mean_coordination": 5.639, "mean_bond_length_angstrom": 2.035, "formation_energy_ev_per_atom": -1.808, "static_dielectric_constant": 13.517, "refractive_index": 2.077, "bulk_modulus_gpa": 130.655, "shear_modulus_gpa": 55.455, "electronic_dielectric_constant": 4.13, "hse06_gap_between_levels_at_gamma_ev": 2.371, "failures": [], "structure_from_the_learned_potential": {"cubic_cell_side_angstrom": 10.876, "positions_angstrom": {"Ga": [[10.106, 4.979, 4.753], [8.962, 2.644, 3.217], [5.877, 1.712, 3.641], [5.967, 9.251, 6.856], [8.398, 1.228, 10.693], [6.568, 9.776, 1.754], [7.412, 5.858, 2.896], [6.515, 6.492, 10.867], [8.186, 7.582, 5.291], [4.694, 6.104, 7.821]], "Ge": [[1.92, 6.644, 0.212]], "O": [[2.818, 4.838, 0.867], [7.621, 1.429, 4.01], [4.17, 5.966, 4.417], [9.038, 1.828, 9.034], [9.238, 6.301, 3.522], [0.822, 3.484, 10.612], [7.549, 4.019, 2.823], [8.077, 9.392, 2.721], [3.294, 0.132, 2.974], [1.552, 10.23, 1.373], [9.73, 8.589, 0.274], [1.38, 0.282, 9.342], [3.209, 3.722, 6.102], [6.353, 8.408, 0.312], [6.817, 4.732, 10.379], [6.883, 2.289, 6.978], [5.718, 5.67, 1.794], [0.298, 8.423, 2.613], [4.852, 3.06, 1.619], [8.298, 4.157, 8.122], [2.855, 8.244, 3.894], [5.772, 4.714, 7.067], [10.479, 3.836, 2.985], [0.489, 6.046, 1.112], [5.768, 0.697, 2.085], [5.498, 7.439, 6.631], [1.963, 2.739, 8.437], [5.156, 8.842, 2.778], [0.716, 4.321, 5.843], [10.319, 0.773, 0.136], [1.989, 2.097, 1.785], [4.919, 1.185, 5.152], [9.189, 3.302, 5.084], [9.71, 8.871, 4.972], [8.516, 8.076, 7.21], [7.574, 10.504, 0.128], [4.14, 10.162, 0.484], [4.413, 9.501, 5.689], [9.791, 9.787, 8.946], [8.042, 6.534, 1.261], [4.992, 7.052, 9.457], [1.947, 1.802, 4.485], [6.518, 9.562, 8.608], [8.448, 2.321, 1.309], [1.391, 8.164, 9.976], [1.286, 10.293, 4.586], [4.683, 2.13, 7.946], [3.852, 9.897, 8.475], [6.771, 6.929, 4.248], [5.295, 3.456, 4.123], [7.119, 9.336, 5.37], [3.518, 1.953, 10.365], [7.838, 6.995, 9.473], [0.81, 8.618, 6.804], [0.76, 6.45, 4.799], [2.882, 6.443, 7.01], [10.631, 6.123, 8.464], [8.924, 5.951, 5.932], [10.753, 2.055, 7.308], [2.362, 4.516, 3.34], [6.61, 2.17, 10.281], [10.003, 0.9, 3.311], [2.182, 5.863, 9.524], [2.445, 0.768, 6.793], [3.228, 7.482, 0.976], [9.098, 0.326, 6.178], [4.486, 4.532, 9.145]], "Sn": [[4.957, 7.835, 4.576], [0.154, 1.949, 9.412], [8.124, 8.951, 9.845], [6.298, 3.461, 8.74], [3.917, 1.239, 1.285], [8.835, 2.453, 6.893], [3.206, 0.114, 5.072], [1.11, 4.003, 1.749], [9.875, 9.544, 6.98], [9.791, 7.306, 1.837], [0.854, 8.364, 4.495], [3.227, 9.11, 2.088], [2.386, 5.374, 5.253], [4.916, 9.008, 9.842], [1.342, 7.155, 8.132], [4.266, 4.698, 2.743], [2.795, 3.897, 9.882], [8.773, 6.082, 7.92], [1.061, 0.711, 2.949], [3.237, 0.906, 8.627], [8.54, 10.538, 4.27], [6.811, 3.451, 1.017], [0.362, 9.881, 10.606], [5.092, 3.01, 6.122], [1.521, 2.559, 6.306]]}}, "structure_relaxed_by_dft": {"cubic_cell_side_angstrom": 10.855, "positions_angstrom": {"Ga": [[10.079, 4.971, 4.751], [8.945, 2.636, 3.219], [5.855, 1.709, 3.627], [5.951, 9.243, 6.851], [8.385, 1.212, 10.675], [6.575, 9.75, 1.746], [7.388, 5.843, 2.892], [6.475, 6.466, 0.008], [8.173, 7.576, 5.279], [4.691, 6.084, 7.8]], "Ge": [[1.934, 6.628, 0.218]], "O": [[2.82, 4.845, 0.863], [7.599, 1.418, 4.004], [4.154, 5.964, 4.394], [9.024, 1.816, 9.018], [9.219, 6.292, 3.521], [0.805, 3.483, 10.593], [7.516, 3.999, 2.825], [8.092, 9.356, 2.713], [3.306, 0.148, 2.97], [1.559, 10.219, 1.375], [9.714, 8.554, 0.253], [1.377, 0.274, 9.32], [3.206, 3.715, 6.095], [6.325, 8.385, 0.32], [6.81, 4.702, 10.364], [6.868, 2.256, 6.964], [5.69, 5.687, 1.786], [0.297, 8.413, 2.595], [4.831, 3.065, 1.601], [8.295, 4.136, 8.112], [2.85, 8.234, 3.883], [5.783, 4.702, 7.043], [10.455, 3.834, 2.988], [0.492, 6.039, 1.119], [5.778, 0.708, 2.053], [5.498, 7.423, 6.624], [1.95, 2.749, 8.412], [5.156, 8.844, 2.782], [0.706, 4.314, 5.847], [10.316, 0.777, 0.159], [1.982, 2.105, 1.771], [4.907, 1.179, 5.144], [9.159, 3.293, 5.084], [9.701, 8.855, 4.969], [8.513, 8.086, 7.222], [7.577, 10.46, 0.136], [4.127, 10.157, 0.471], [4.394, 9.482, 5.687], [9.776, 9.798, 8.934], [8.025, 6.513, 1.251], [4.96, 7.026, 9.446], [1.936, 1.81, 4.47], [6.497, 9.555, 8.604], [8.457, 2.323, 1.305], [1.402, 8.152, 9.967], [1.278, 10.281, 4.57], [4.673, 2.112, 7.93], [3.835, 9.855, 8.452], [6.75, 6.924, 4.237], [5.266, 3.453, 4.104], [7.1, 9.329, 5.353], [3.505, 1.951, 10.338], [7.797, 6.969, 9.451], [0.833, 8.617, 6.798], [0.755, 6.446, 4.804], [2.885, 6.433, 6.988], [10.605, 6.146, 8.435], [8.891, 5.942, 5.929], [10.737, 2.015, 7.29], [2.344, 4.504, 3.333], [6.586, 2.132, 10.263], [9.981, 0.897, 3.317], [2.175, 5.846, 9.496], [2.441, 0.764, 6.777], [3.249, 7.477, 0.969], [9.072, 0.327, 6.172], [4.49, 4.517, 9.123]], "Sn": [[4.948, 7.827, 4.573], [0.159, 1.942, 9.398], [8.112, 8.922, 9.804], [6.288, 3.436, 8.725], [3.911, 1.242, 1.276], [8.818, 2.429, 6.884], [3.197, 0.113, 5.06], [1.096, 4.002, 1.739], [9.881, 9.54, 6.973], [9.763, 7.294, 1.828], [0.855, 8.353, 4.477], [3.232, 9.103, 2.083], [2.38, 5.361, 5.239], [4.894, 8.978, 9.832], [1.356, 7.154, 8.119], [4.248, 4.696, 2.728], [2.796, 3.891, 9.854], [8.743, 6.067, 7.911], [1.055, 0.723, 2.935], [3.23, 0.888, 8.609], [8.524, 10.514, 4.264], [6.799, 3.417, 1.013], [0.363, 9.862, 10.597], [5.09, 3.002, 6.11], [1.517, 2.553, 6.295]]}}, "run_times": ["r²SCAN response to a field in our DFT code, 4 runs (98 to 103 atoms): 26 to 31 s each on one H100."]}